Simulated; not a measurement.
{"formula": "ZnC2O4N4H6", "space_group": "Pc", "property": "orbital make-up of the electronic states", "method": {"name": "r²SCAN+rVV10, with Löwdin's projections of the states", "program": "our DFT code", "known_error": "In our tests on 61 crystals, our DFT code and VASP agreed within 0.05 eV on a centre and 1 point on a share nine times in ten, but another choice of orbitals often changes a share by 10 to 60% of itself, and typically moves a centre by 0.1 eV, or by 0.3 for an early metal's d and 0.7 for a metal's p."}, "notes": ["Our DFT code projects the states on free atoms' orbitals, made orthogonal by Löwdin's method, and our own script averages over energy, so counts and shares are approximate.", "A shell's centre is the mean energy of the middle 80% of its filled states, over all its element's atoms, and its marks are the means around their 10% and 90% points. Its count includes its share of the bonds, so a formally empty shell has one too.", "What a shell has below the lowest energy that is counted, as in the 2s bands of N, O and F, is left out, so its count can be short.", "In our tests against measurement (in arXiv:1505.05245 and arXiv:2007.11150), r²SCAN put the d states of Zn and Cd 1.6 to 3.2 eV too high.", "Energies are from the valence-band top, and states are counted down to −12 eV, or −17 for Zn 3d. A shell may have gaps between its marks, so its centre is a mean and needn't be a level. Weight in a distant band can pull a mark far out, and the centre too.", "The shares of the highest filled and the lowest empty state are means over any states that are degenerate with them. Those within 0.3 eV can differ, since a flatter band nearby can outweigh that state.", "The rest of the states lies in shells that aren't named, such as most elements' outer s, or in no orbital, as between the atoms. At the lowest empty state it is so large that the named shells are a poor description. Most metals' empty p shells aren't projected on, so their neighbours' counts and shares take in part of that weight.", "The remaining notes are on the crystal's structure and ground state.", "The gap in r²SCAN+rVV10 is typically 20 to 30% too narrow, by our tests."], "values": {"filled_shells": {"Zn 3d": {"electrons_per_atom": 10.0, "centre_eV": -4.37, "lower_mark_eV": -5.5, "upper_mark_eV": -2.5}, "C 2p": {"electrons_per_atom": 1.5, "centre_eV": -6.08, "lower_mark_eV": -8.8, "upper_mark_eV": -4.3}, "O 2p": {"electrons_per_atom": 4.8, "centre_eV": -3.26, "lower_mark_eV": -7.4, "upper_mark_eV": -0.8}, "N 2p": {"electrons_per_atom": 3.8, "centre_eV": -5.52, "lower_mark_eV": -9.3, "upper_mark_eV": -0.7}, "H 1s": {"electrons_per_atom": 0.5, "centre_eV": -7.44, "lower_mark_eV": -9.6, "upper_mark_eV": -2.4}}, "shares_within_0.3_eV_of_the_valence_band_top_percent": {"O 2p": 50, "N 2p": 31, "Zn 3d": 14, "H 1s": 1, "C 2p": 1, "the rest": 4}, "shares_within_0.3_eV_of_the_conduction_band_bottom_percent": {"C 2p": 31, "O 2p": 16, "H 1s": 12, "N 2p": 9, "the rest": 31}, "shares_of_the_highest_filled_state_percent": {"O 2p": 47, "N 2p": 35, "Zn 3d": 13, "H 1s": 1, "the rest": 3}, "shares_of_the_lowest_empty_state_percent": {"H 1s": 23, "C 2p": 11, "N 2p": 7, "O 2p": 6, "the rest": 52}}, "structure": {"cell": {"a": 6.518, "b": 5.007, "c": 8.949, "beta": 108.02}, "sites": [["Zn", "2a", -0.0094, 0.2176, 0.005], ["C", "2a", 0.1756, 0.1063, 0.325], ["C", "2a", 0.6937, 0.39, 0.7241], ["O", "2a", 0.0279, 0.0092, 0.2106], ["O", "2a", 0.236, 0.0008, 0.4616], ["O", "2a", 0.603, 0.4956, 0.0956], ["O", "2a", 0.8584, 0.4817, 0.8302], ["N", "2a", 0.1935, 0.4741, 0.1624], ["N", "2a", 0.2816, 0.3298, 0.3028], ["N", "2a", 0.6017, 0.1583, 0.7565], ["N", "2a", 0.713, 0.01, 0.8905], ["H", "2a", 0.1211, 0.3549, 0.6843], ["H", "2a", 0.3175, 0.4777, 0.6198], ["H", "2a", 0.3854, 0.4229, 0.398], ["H", "2a", 0.4932, 0.0611, 0.6664], ["H", "2a", 0.6165, 0.0125, 0.4599], ["H", "2a", 0.7542, 0.1749, 0.3588]], "relaxed_in": "r²SCAN+rVV10", "starting_structure": "a measured one from the Crystallography Open Database"}, "ground_state": {"method": "r²SCAN+rVV10", "program": "our DFT code", "energy_above_hull_meV_per_atom": 122, "magnetic_order": "none"}, "notes_on_the_results": {"notes": ["The remaining notes are on the crystal's structure and ground state.", "Its volume ends 6% smaller than in the measured structure from which it began. The calculation leaves out thermal and zero-point expansion."]}, "run_times": {"this_property": ["Our DFT code, r²SCAN+rVV10 single point with density of states (34 atoms, 60 k-points, 693-point k-mesh for the density of states): 68 s on 16 vCPUs (AMD EPYC)."]}}